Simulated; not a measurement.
{"formula": "ScCu4Sn", "space_group": "F-43m", "property": "Bader charges", "method": {"name": "r²SCAN, with Bader's analysis of the density", "program": "our DFT code", "known_error": "In our tests on over 100 crystals, our DFT code's and VASP's mean charges of an element differed by 0.01 e in the median, and by about 0.3 e at most, in perchlorates, where our DFT code's match a calculation with all the electrons."}, "notes": ["A Bader charge is not an oxidation state: in a salt it's usually smaller, and in an alloy it also counts how the atoms share the space.", "Our own script averages the atoms' charges, and gives any maximum of the density on a bond between two like atoms of a non-metal or metalloid to those atoms.", "Electrons between the atoms, as in an electride, count as an atom's unless the density has a maximum there.", "The values leave out spin–orbit coupling."], "structure": {"cell": {"a": 7.041}, "sites": [["Sc", "4a", 0, 0, 0], ["Cu", "16e", 0.6255, 0.6255, 0.6255], ["Sn", "4c", 0.25, 0.25, 0.25]], "relaxed_in": "r²SCAN", "starting_structure": "a calculated one from the Materials Project"}, "values": {"mean_charges_e": {"Sc": 1.54, "Cu": -0.34, "Sn": -0.19}, "mean_basin_volumes_Å3": {"Sc": 11.0, "Cu": 13.7, "Sn": 21.4}}, "ground_state": {"method": "r²SCAN", "program": "our DFT code", "energy_above_hull_meV_per_atom": 98, "magnetic_order": "none"}, "run_times": {"this_property": ["Our DFT code, r²SCAN single point with Bader charges (6 atoms, 1,024 k-points): 13 s on 4 vCPUs (AMD EPYC)."]}}